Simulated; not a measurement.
{"formula": "Mg3Ti9O20", "space_group": "P1", "property": "electric field gradients and quadrupole couplings", "method": {"name": "r²SCAN+U (U = 1.4 eV on Ti)", "program": "dft", "known_error": "In our tests on 74 crystals, none a known magnet or with a U, 83 quadrupole couplings lay typically 10% from the measured ones, but small ones can be far off, and in four salts with nearly degenerate d orbitals Fe's Mössbauer splittings were mostly 1.6 to 3 times too large."}, "notes": ["The gradients are for atoms at rest. Vzz is the tensor's principal value of largest size. A coupling is the size of eQVzz/h, for the isotope's tabulated quadrupole moment Q (Stone, IAEA, INDC(NDS)-0833, 2021). A site's number counts its element's sites in the structure's order.", "The gradients are those of the magnetic state, whose order, uneven filling of the orbitals or slight distortion can give a site a gradient or an asymmetry that the structure's symmetry forbids. Where it makes a site's atoms differ, the largest is given. An NQR line leaves out the hyperfine field of that order, which would split it.", "The remaining notes are on the crystal's structure and ground state.", "r²SCAN+U can choose the wrong magnetic order, or give one to a crystal that really has none.", "A U can give moments to a compound with one d electron that really has none, as it does the metal SrVO₃, and VO₂, whose ions really pair.", "With a U, an order of the d orbitals can distort a crystal far more than it really does."], "caution": "Some of these results are doubtful; see the notes after them.", "structure": {"cell": {"a": 7.464, "b": 10.467, "c": 10.699, "alpha": 97.25, "beta": 105.42, "gamma": 109.82}, "sites": [["Mg", "1a", 0, 0, 0], ["Mg", "1a", 0.0007, 0.4993, 0.9992], ["Mg", "1a", 0.4435, 0.3324, 0.5002], ["Mg", "1a", 0.4464, 0.8339, 0.5004], ["Mg", "1a", 0.5001, 0.2495, 0.0013], ["Mg", "1a", 0.502, 0.7504, 0.0006], ["Ti", "1a", 0.0738, 0.2095, 0.8181], ["Ti", "1a", 0.0762, 0.7061, 0.8194], ["Ti", "1a", 0.1909, 0.0347, 0.3139], ["Ti", "1a", 0.1907, 0.5324, 0.314], ["Ti", "1a", 0.2556, 0.2972, 0.1835], ["Ti", "1a", 0.2569, 0.8005, 0.1849], ["Ti", "1a", 0.3756, 0.6269, 0.6867], ["Ti", "1a", 0.3783, 0.1263, 0.6864], ["Ti", "1a", 0.5697, 0.4558, 0.8144], ["Ti", "1a", 0.5749, 0.958, 0.8182], ["Ti", "1a", 0.6856, 0.7823, 0.3123], ["Ti", "1a", 0.6867, 0.285, 0.3163], ["Ti", "1a", 0.7551, 0.0503, 0.1828], ["Ti", "1a", 0.7576, 0.5464, 0.1807], ["Ti", "1a", 0.8704, 0.3765, 0.6842], ["Ti", "1a", 0.8737, 0.8768, 0.6881], ["Ti", "1a", 0.9443, 0.0793, 0.5003], ["Ti", "1a", 0.9494, 0.5853, 0.5002], ["O", "1a", 0.0068, 0.8526, 0.862], ["O", "1a", 0.008, 0.3519, 0.8653], ["O", "1a", 0.0335, 0.1341, 0.1865], ["O", "1a", 0.0362, 0.6366, 0.1852], ["O", "1a", 0.0966, 0.0381, 0.684], ["O", "1a", 0.1014, 0.5479, 0.6836], ["O", "1a", 0.1425, 0.9217, 0.1361], ["O", "1a", 0.1444, 0.4226, 0.1375], ["O", "1a", 0.2068, 0.6889, 0.9975], ["O", "1a", 0.2091, 0.1892, 0.0027], ["O", "1a", 0.2311, 0.1392, 0.4998], ["O", "1a", 0.2405, 0.6451, 0.5007], ["O", "1a", 0.2995, 0.409, 0.3633], ["O", "1a", 0.3056, 0.9108, 0.3617], ["O", "1a", 0.3488, 0.7932, 0.8132], ["O", "1a", 0.3496, 0.2922, 0.8162], ["O", "1a", 0.403, 0.1967, 0.3157], ["O", "1a", 0.4124, 0.6981, 0.314], ["O", "1a", 0.4364, 0.4777, 0.638], ["O", "1a", 0.4448, 0.9802, 0.6381], ["O", "1a", 0.5065, 0.6039, 0.8635], ["O", "1a", 0.507, 0.1038, 0.8638], ["O", "1a", 0.5343, 0.8821, 0.1861], ["O", "1a", 0.5365, 0.3869, 0.1892], ["O", "1a", 0.5868, 0.2887, 0.684], ["O", "1a", 0.5991, 0.7918, 0.6875], ["O", "1a", 0.6438, 0.1699, 0.1354], ["O", "1a", 0.6445, 0.6713, 0.1384], ["O", "1a", 0.7074, 0.9381, 0.999], ["O", "1a", 0.7088, 0.4402, 0.002], ["O", "1a", 0.7372, 0.4045, 0.5003], ["O", "1a", 0.7403, 0.892, 0.5004], ["O", "1a", 0.8048, 0.1548, 0.3649], ["O", "1a", 0.8063, 0.6622, 0.3662], ["O", "1a", 0.8465, 0.5417, 0.8122], ["O", "1a", 0.8496, 0.0398, 0.8135], ["O", "1a", 0.9116, 0.9459, 0.3164], ["O", "1a", 0.9189, 0.4567, 0.3168], ["O", "1a", 0.9384, 0.7285, 0.6341], ["O", "1a", 0.9427, 0.2235, 0.636]], "relaxed_in": "r²SCAN+U (U = 1.4 eV on Ti)", "starting_structure": "a calculated one from the Materials Project"}, "values": {"sites": {"Mg1": {"Vzz_1e21_V_per_m2": 0.21, "asymmetry": 0.32, "isotope": "25Mg", "quadrupole_coupling_size_MHz": 1.02, "highest_NQR_line_MHz": 0.301}, "Mg2": {"Vzz_1e21_V_per_m2": -0.24, "asymmetry": 0.42, "isotope": "25Mg", "quadrupole_coupling_size_MHz": 1.16, "highest_NQR_line_MHz": 0.338}, "Mg3": {"Vzz_1e21_V_per_m2": 0.44, "asymmetry": 0.79, "isotope": "25Mg", "quadrupole_coupling_size_MHz": 2.14, "highest_NQR_line_MHz": 0.585}, "Mg4": {"Vzz_1e21_V_per_m2": 0.35, "asymmetry": 0.38, "isotope": "25Mg", "quadrupole_coupling_size_MHz": 1.69, "highest_NQR_line_MHz": 0.493}, "Mg5": {"Vzz_1e21_V_per_m2": -0.26, "asymmetry": 0.48, "isotope": "25Mg", "quadrupole_coupling_size_MHz": 1.23, "highest_NQR_line_MHz": 0.354}, "Mg6": {"Vzz_1e21_V_per_m2": -0.25, "asymmetry": 0.93, "isotope": "25Mg", "quadrupole_coupling_size_MHz": 1.18, "highest_NQR_line_MHz": 0.315}, "Ti1": {"Vzz_1e21_V_per_m2": 1.35, "asymmetry": 0.3, "Vzz_axis": "at 71° to its shortest bond (to O)", "isotope": "49Ti", "quadrupole_coupling_size_MHz": 8.04, "highest_NQR_line_MHz": 1.71}, "Ti2": {"Vzz_1e21_V_per_m2": 1.55, "asymmetry": 0.12, "Vzz_axis": "at 69° to its shortest bond (to O)", "isotope": "49Ti", "quadrupole_coupling_size_MHz": 9.29, "highest_NQR_line_MHz": 1.99}, "Ti3": {"Vzz_1e21_V_per_m2": -2.52, "asymmetry": 0.47, "Vzz_axis": "towards a neighbouring O", "isotope": "49Ti", "quadrupole_coupling_size_MHz": 15.0, "highest_NQR_line_MHz": 3.15}, "Ti4": {"Vzz_1e21_V_per_m2": 2.08, "asymmetry": 0.38, "Vzz_axis": "at 69° to its shortest bond (to O)", "isotope": "49Ti", "quadrupole_coupling_size_MHz": 12.4, "highest_NQR_line_MHz": 2.62}, "Ti5": {"Vzz_1e21_V_per_m2": 0.99, "asymmetry": 0.91, "Vzz_axis": "at 53° to its shortest bond (to O)", "isotope": "49Ti", "quadrupole_coupling_size_MHz": 5.9, "highest_NQR_line_MHz": 1.15}, "Ti6": {"Vzz_1e21_V_per_m2": 1.87, "asymmetry": 0.35, "Vzz_axis": "at 68° to its shortest bond (to O)", "isotope": "49Ti", "quadrupole_coupling_size_MHz": 11.2, "highest_NQR_line_MHz": 2.37}, "Ti7": {"Vzz_1e21_V_per_m2": 1.84, "asymmetry": 0.58, "Vzz_axis": "at 71° to its shortest bond (to O)", "isotope": "49Ti", "quadrupole_coupling_size_MHz": 11.0, "highest_NQR_line_MHz": 2.28}, "Ti8": {"Vzz_1e21_V_per_m2": -2.53, "asymmetry": 0.68, "Vzz_axis": "towards a neighbouring O", "isotope": "49Ti", "quadrupole_coupling_size_MHz": 15.1, "highest_NQR_line_MHz": 3.07}, "Ti9": {"Vzz_1e21_V_per_m2": 1.54, "asymmetry": 0.6, "Vzz_axis": "at 76° to its shortest bond (to O)", "isotope": "49Ti", "quadrupole_coupling_size_MHz": 9.21, "highest_NQR_line_MHz": 1.9}, "Ti10": {"Vzz_1e21_V_per_m2": 1.44, "asymmetry": 0.37, "Vzz_axis": "at 53° to its shortest bond (to O)", "isotope": "49Ti", "quadrupole_coupling_size_MHz": 8.59, "highest_NQR_line_MHz": 1.82}, "Ti11": {"Vzz_1e21_V_per_m2": 1.67, "asymmetry": 0.93, "Vzz_axis": "at 81° to its shortest bond (to O)", "isotope": "49Ti", "quadrupole_coupling_size_MHz": 9.97, "highest_NQR_line_MHz": 1.94}, "Ti12": {"Vzz_1e21_V_per_m2": 6.14, "asymmetry": 0.03, "Vzz_axis": "at 22° to its shortest bond (to O)", "isotope": "49Ti", "quadrupole_coupling_size_MHz": 36.7, "highest_NQR_line_MHz": 7.86}, "Ti13": {"Vzz_1e21_V_per_m2": 1.26, "asymmetry": 0.22, "Vzz_axis": "at 70° to its shortest bond (to O)", "isotope": "49Ti", "quadrupole_coupling_size_MHz": 7.5, "highest_NQR_line_MHz": 1.6}, "Ti14": {"Vzz_1e21_V_per_m2": 1.64, "asymmetry": 0.33, "Vzz_axis": "at 71° to its shortest bond (to O)", "isotope": "49Ti", "quadrupole_coupling_size_MHz": 9.78, "highest_NQR_line_MHz": 2.07}, "Ti15": {"Vzz_1e21_V_per_m2": 6.13, "asymmetry": 0.02, "Vzz_axis": "at 23° to its shortest bond (to O)", "isotope": "49Ti", "quadrupole_coupling_size_MHz": 36.6, "highest_NQR_line_MHz": 7.85}, "Ti16": {"Vzz_1e21_V_per_m2": 1.54, "asymmetry": 0.8, "Vzz_axis": "at 83° to its shortest bond (to O)", "isotope": "49Ti", "quadrupole_coupling_size_MHz": 9.22, "highest_NQR_line_MHz": 1.84}, "Ti17": {"Vzz_1e21_V_per_m2": 8.38, "asymmetry": 0.3, "Vzz_axis": "at 44° to its shortest bond (to O)", "isotope": "49Ti", "quadrupole_coupling_size_MHz": 50.1, "highest_NQR_line_MHz": 10.6}, "Ti18": {"Vzz_1e21_V_per_m2": 9.22, "asymmetry": 0.2, "Vzz_axis": "at 43° to its shortest bond (to O)", "isotope": "49Ti", "quadrupole_coupling_size_MHz": 55.1, "highest_NQR_line_MHz": 11.8}, "O1": {"Vzz_1e21_V_per_m2": 0.53, "asymmetry": 0.23, "isotope": "17O", "quadrupole_coupling_size_MHz": 0.328, "highest_NQR_line_MHz": 0.097}, "O2": {"Vzz_1e21_V_per_m2": -0.6, "asymmetry": 0.8, "isotope": "17O", "quadrupole_coupling_size_MHz": 0.369, "highest_NQR_line_MHz": 0.101}, "O3": {"Vzz_1e21_V_per_m2": 2.49, "asymmetry": 0.92, "isotope": "17O", "quadrupole_coupling_size_MHz": 1.54, "highest_NQR_line_MHz": 0.413}, "O4": {"Vzz_1e21_V_per_m2": 2.74, "asymmetry": 0.6, "isotope": "17O", "quadrupole_coupling_size_MHz": 1.69, "highest_NQR_line_MHz": 0.479}, "O5": {"Vzz_1e21_V_per_m2": 1.88, "asymmetry": 0.44, "isotope": "17O", "quadrupole_coupling_size_MHz": 1.17, "highest_NQR_line_MHz": 0.337}, "O6": {"Vzz_1e21_V_per_m2": -0.86, "asymmetry": 0.92, "isotope": "17O", "quadrupole_coupling_size_MHz": 0.533, "highest_NQR_line_MHz": 0.143}, "O7": {"Vzz_1e21_V_per_m2": -0.37, "asymmetry": 0.79, "isotope": "17O", "quadrupole_coupling_size_MHz": 0.226, "highest_NQR_line_MHz": 0.062}, "O8": {"Vzz_1e21_V_per_m2": 0.5, "asymmetry": 0.29, "isotope": "17O", "quadrupole_coupling_size_MHz": 0.312, "highest_NQR_line_MHz": 0.092}, "O9": {"Vzz_1e21_V_per_m2": -2.68, "asymmetry": 0.76, "isotope": "17O", "quadrupole_coupling_size_MHz": 1.66, "highest_NQR_line_MHz": 0.456}, "O10": {"Vzz_1e21_V_per_m2": -2.52, "asymmetry": 0.88, "isotope": "17O", "quadrupole_coupling_size_MHz": 1.56, "highest_NQR_line_MHz": 0.42}, "O11": {"Vzz_1e21_V_per_m2": -1.32, "asymmetry": 0.2, "isotope": "17O", "quadrupole_coupling_size_MHz": 0.815, "highest_NQR_line_MHz": 0.243}, "O12": {"Vzz_1e21_V_per_m2": -1.05, "asymmetry": 0.49, "isotope": "17O", "quadrupole_coupling_size_MHz": 0.649, "highest_NQR_line_MHz": 0.187}, "O13": {"Vzz_1e21_V_per_m2": 0.32, "asymmetry": 0.31, "isotope": "17O", "quadrupole_coupling_size_MHz": 0.197, "highest_NQR_line_MHz": 0.058}, "O14": {"Vzz_1e21_V_per_m2": -0.42, "asymmetry": 0.55, "isotope": "17O", "quadrupole_coupling_size_MHz": 0.26, "highest_NQR_line_MHz": 0.074}, "O15": {"Vzz_1e21_V_per_m2": 2.7, "asymmetry": 0.7, "isotope": "17O", "quadrupole_coupling_size_MHz": 1.67, "highest_NQR_line_MHz": 0.465}, "O16": {"Vzz_1e21_V_per_m2": 2.53, "asymmetry": 0.78, "isotope": "17O", "quadrupole_coupling_size_MHz": 1.56, "highest_NQR_line_MHz": 0.429}, "O17": {"Vzz_1e21_V_per_m2": -1.96, "asymmetry": 0.6, "isotope": "17O", "quadrupole_coupling_size_MHz": 1.21, "highest_NQR_line_MHz": 0.343}, "O18": {"Vzz_1e21_V_per_m2": 2.53, "asymmetry": 0.77, "isotope": "17O", "quadrupole_coupling_size_MHz": 1.57, "highest_NQR_line_MHz": 0.431}, "O19": {"Vzz_1e21_V_per_m2": 0.3, "asymmetry": 0.59, "isotope": "17O", "quadrupole_coupling_size_MHz": 0.185, "highest_NQR_line_MHz": 0.052}, "O20": {"Vzz_1e21_V_per_m2": -0.39, "asymmetry": 0.92, "isotope": "17O", "quadrupole_coupling_size_MHz": 0.242, "highest_NQR_line_MHz": 0.065}, "O21": {"Vzz_1e21_V_per_m2": 0.41, "asymmetry": 0.54, "isotope": "17O", "quadrupole_coupling_size_MHz": 0.254, "highest_NQR_line_MHz": 0.072}, "O22": {"Vzz_1e21_V_per_m2": 0.37, "asymmetry": 0.34, "isotope": "17O", "quadrupole_coupling_size_MHz": 0.228, "highest_NQR_line_MHz": 0.067}, "O23": {"Vzz_1e21_V_per_m2": 2.35, "asymmetry": 0.99, "isotope": "17O", "quadrupole_coupling_size_MHz": 1.45, "highest_NQR_line_MHz": 0.385}, "O24": {"Vzz_1e21_V_per_m2": 2.85, "asymmetry": 0.53, "isotope": "17O", "quadrupole_coupling_size_MHz": 1.77, "highest_NQR_line_MHz": 0.504}, "O25": {"Vzz_1e21_V_per_m2": -1.88, "asymmetry": 0.74, "isotope": "17O", "quadrupole_coupling_size_MHz": 1.16, "highest_NQR_line_MHz": 0.322}, "O26": {"Vzz_1e21_V_per_m2": 2.54, "asymmetry": 0.84, "isotope": "17O", "quadrupole_coupling_size_MHz": 1.57, "highest_NQR_line_MHz": 0.427}, "O27": {"Vzz_1e21_V_per_m2": -0.6, "asymmetry": 0.75, "isotope": "17O", "quadrupole_coupling_size_MHz": 0.372, "highest_NQR_line_MHz": 0.103}, "O28": {"Vzz_1e21_V_per_m2": 0.55, "asymmetry": 0.26, "isotope": "17O", "quadrupole_coupling_size_MHz": 0.344, "highest_NQR_line_MHz": 0.102}, "O29": {"Vzz_1e21_V_per_m2": -2.52, "asymmetry": 0.85, "isotope": "17O", "quadrupole_coupling_size_MHz": 1.56, "highest_NQR_line_MHz": 0.422}, "O30": {"Vzz_1e21_V_per_m2": -2.69, "asymmetry": 0.79, "isotope": "17O", "quadrupole_coupling_size_MHz": 1.67, "highest_NQR_line_MHz": 0.456}, "O31": {"Vzz_1e21_V_per_m2": -0.6, "asymmetry": 0.79, "isotope": "17O", "quadrupole_coupling_size_MHz": 0.371, "highest_NQR_line_MHz": 0.102}, "O32": {"Vzz_1e21_V_per_m2": -1.15, "asymmetry": 0.58, "isotope": "17O", "quadrupole_coupling_size_MHz": 0.713, "highest_NQR_line_MHz": 0.202}, "O33": {"Vzz_1e21_V_per_m2": 1.12, "asymmetry": 0.43, "isotope": "17O", "quadrupole_coupling_size_MHz": 0.694, "highest_NQR_line_MHz": 0.201}, "O34": {"Vzz_1e21_V_per_m2": 1.29, "asymmetry": 0.08, "isotope": "17O", "quadrupole_coupling_size_MHz": 0.8, "highest_NQR_line_MHz": 0.24}, "O35": {"Vzz_1e21_V_per_m2": 2.86, "asymmetry": 0.53, "isotope": "17O", "quadrupole_coupling_size_MHz": 1.77, "highest_NQR_line_MHz": 0.506}, "O36": {"Vzz_1e21_V_per_m2": -2.38, "asymmetry": 0.98, "isotope": "17O", "quadrupole_coupling_size_MHz": 1.47, "highest_NQR_line_MHz": 0.391}, "O37": {"Vzz_1e21_V_per_m2": 1.88, "asymmetry": 0.45, "isotope": "17O", "quadrupole_coupling_size_MHz": 1.16, "highest_NQR_line_MHz": 0.337}, "O38": {"Vzz_1e21_V_per_m2": -0.91, "asymmetry": 0.94, "isotope": "17O", "quadrupole_coupling_size_MHz": 0.561, "highest_NQR_line_MHz": 0.15}, "O39": {"Vzz_1e21_V_per_m2": 1.28, "asymmetry": 0.12, "isotope": "17O", "quadrupole_coupling_size_MHz": 0.792, "highest_NQR_line_MHz": 0.237}, "O40": {"Vzz_1e21_V_per_m2": 1.12, "asymmetry": 0.42, "isotope": "17O", "quadrupole_coupling_size_MHz": 0.695, "highest_NQR_line_MHz": 0.202}}}, "ground_state": {"method": "r²SCAN+U", "program": "dft", "energy_above_hull_meV_per_atom": 0, "magnetic_order": "ferrimagnetic", "kind_of_order_is_decided_in_this_method": false}, "notes_on_the_results": {"notes": ["Where the asymmetry is near 1, Vzz's sign and axis say little.", "The remaining notes are on the crystal's structure and ground state.", "The crystal's relaxation began in space group Cm with 32 atoms in the primitive cell, and didn't keep that symmetry.", "Against the structure on which the magnetic orders were first compared, the lowest one's relaxation shifts atoms by up to 0.10 Å.", "The electrons with a U may settle in several states, and this is the lowest that a search found in this cell."]}, "run_times": {"this_property": ["r²SCAN+U single point with electric field gradients (64 atoms, 160 k-points, spin-polarised): 14 min on 32 vCPUs (AMD EPYC)."]}}